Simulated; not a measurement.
{"formula": "InAlSb2", "space_group": "R3m", "property": "surface energy and band edges", "of": {"face": "(0 1 -1 8)", "terminations": ["InAlSb2, with InAlSb2 at 2.24 Å beneath it as cut", "InAlSb2, with InAlSb2 at 2.24 Å beneath it as cut"]}, "method": {"name": "r²SCAN+rVV10 on a slab, with HSE06 for the band edges that are marked so", "program": "dft", "known_error": "In our tests on ten faces, ionisation energies were on average 0.4 eV off in HSE06 and 0.8 in r²SCAN, and up to 1.1 and 1.7 too low (MgO), and seven faces' affinities 0.3 and 0.4 eV off on average, and up to 0.9 and 1.2; the surface energy is untested."}, "notes": ["The band edges are the crystal's own, and leave out the face's states in the gap, which either side may hold.", "The cut breaks 3.5 Al–Sb (2.66 to 2.71 Å) and 3.5 In–Sb (2.78 to 2.82 Å) bonds per nm², for the two new faces together.", "The slab's two sides end in the same planes, but their atoms may lie differently, so its energy and stress are their means, and any pair of numbers has one for each.", "The slab is bare and stoichiometric. A learned potential (PET-OMat) chose its cut and starting positions, from which r²SCAN+rVV10 relaxed it, with its middle held. A reconstruction may have been missed.", "The remaining notes are on the crystal's structure and ground state.", "Without spin–orbit coupling, a narrow gap in r²SCAN+rVV10 of a compound of Sb, Te, Hg or Tl can be too wide as well as too narrow.", "With spin–orbit coupling a gap in r²SCAN+rVV10 is usually too narrow, so it needn't be nearer the real one than the gap without."], "structure": {"cell": {"a": 4.48, "c": 21.959}, "sites": [["In", "3a", 0, 0, 0], ["Al", "3a", 0, 0, 0.4989], ["Sb", "3a", 0, 0, 0.1285], ["Sb", "3a", 0, 0, 0.6199]], "relaxed_in": "r²SCAN+rVV10", "starting_structure": "a calculated one from the Alexandria database", "slab": {"atoms": 40, "thickness_A": 22.4, "surface_cell": {"a": 4.48, "b": 12.67, "gamma": 90.0}}}, "values": {"mean_surface_energy_J_per_m2": 0.63, "ionisation_energy_eV": [4.79, 4.74], "electron_affinity_eV": [3.86, 3.81], "ionisation_energy_hse06_eV": [4.92, 4.86], "electron_affinity_hse06_eV": [3.75, 3.69], "empty_surface_states_below_conduction_bottom_eV": 0.16, "mean_tensile_surface_stress_averaged_over_directions_N_per_m": 0.5, "outer_atoms_move_out_from_slab_middle_A": [{"Sb": {"least": 0.15, "greatest": 0.4}, "Al": -0.65, "In": -0.43}, {"Sb": {"least": 0.14, "greatest": 0.37}, "Al": -0.64, "In": -0.49}]}, "ground_state": {"method": "r²SCAN+rVV10", "program": "dft", "energy_above_hull_meV_per_atom": 15, "magnetic_order": "none"}, "notes_on_the_results": {"notes": ["The values leave out spin–orbit coupling, which takes the crystal's gap from 0.93 to 0.71 eV, and can move both band edges.", "The remaining notes are on the crystal's structure and ground state.", "The crystal lies 15 meV per atom above another structure of this formula, one from Alexandria in space group I-42d."]}, "run_times": {"this_property": ["The learned potential PET-OMat, first guess at the structure, which DFT may not use (4 atoms): 5 s on 4 vCPUs (AMD EPYC).", "The learned potential PET-OMat, screening and relaxations of candidate slabs, 5 runs (at most 128 atoms): from 26 s (1 face) to 2.4 min (12 faces) on 16 vCPUs, summing to 5.2 min.", "r²SCAN+rVV10 relaxation in a fixed cell, 4 runs (cell with vacuum): from 35 s (28 atoms, 9 k-points, 4 steps) to 59 s (40 atoms, 10 k-points, 6 steps) on 16 vCPUs (AMD EPYC), summing to 3.0 min.", "r²SCAN+rVV10 single point, 20 runs: from 18 s (28 atoms, 8 k-points, cell with vacuum) to 3.5 min (48 atoms, 49 k-points, cell with vacuum) on 16 vCPUs (AMD EPYC), summing to 19 min.", "r²SCAN+rVV10 single point, 7 runs: from 13 s (4 atoms, 256 k-points) to 75 s (4 atoms, 1,547 k-points) on 4 vCPUs (AMD EPYC), summing to 3.3 min.", "r²SCAN+rVV10 single point with band energies, 2 runs (40 atoms, cell with vacuum): 82 s (16 k-points, bands at 20 k-points) and 83 s (21 k-points, bands at 21 k-points) on 16 vCPUs (AMD EPYC).", "r²SCAN+rVV10 single point with band energies, 2 runs (4 atoms, bands at 1 k-point): 7 s (108 k-points) and 9 s (196 k-points) on 4 vCPUs (AMD EPYC).", "HSE06 single point (4 atoms, 108 k-points): 9 s on 16 vCPUs (AMD EPYC).", "HSE06 single point, 2 runs (28 atoms, cell with vacuum): 11 min (9 k-points) and 14 min (8 k-points) on 16 vCPUs (AMD EPYC).", "Together these used 15 vCPU-hours.", "These runs were for 7 cuts of its faces together."]}}